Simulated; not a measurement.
{"material": "NiAl(110) on BaF₂(110) (fluorite structure)", "family": "metal films on oxides and halides", "design": {"metal": "NiAl(110)", "substrate": "BaF2(110)"}, "interface": "NiAl(110) on BaF₂(110) (fluorite structure)", "metal_structure": "caesium chloride", "model": "A clean film on a clean face, at 0 K. It is strained to a common cell with at least six of its atoms to a layer, and never to a smaller one or a multiple of that, even where the two lattices match, so it usually meets the face at many different sites. The work of adhesion is the work to part them, or twice the metal's surface energy if that is less. The contact angle follows from it by the Young–Dupré equation.", "method": "r²SCAN+rVV10 with PAW at 450 eV, in the DFT code. The learned potential PET-MAD searched for the face's reconstruction and the film's placing, and DFT relaxed the lowest that it found, with the ceramic's lower half held and the film's outer layers rigid. There is no dipole correction. Each material's crystal and surface energy, and an insulator's band edges, were calculated once beforehand, and aren't among this design's timed runs.", "check_against_measurements": {"summary": "The work of adhesion was compared with published wetting, mostly read at second hand (Harding 1970, Ogino 1973, Li 1992, Gladkikh 2015, and others). Nearly all is of liquid drops, whose works were divided by 0.78, the median ratio of the liquids' measured tensions to the calculated surface energies. On 46 pairs, changes were 0.73 J/m² off, against 0.84 for predicting none, but changes of substrate alone were no better than predicting none, and Fe, Co and Ni on silica came out about 1 J/m² too low. So the least change is supported only for a change of metal. A single contact angle, fitted to all pairs, does better, at 0.60. Pairs that reacted in the laboratory were left out, though some are allowed here, such as Ti on MgO. The angle was not scored, and the height and the barrier are unchecked. Three pairs that were found later, on Y₂O₃ and BaTiO₃, were missed by 0.4 to 0.6 J/m², and leave those figures nearly as they are. Only 16 of the listed crystals were compared, so the rest are unchecked, as are films of Sb, Bi and compounds.", "properties": {"work of adhesion": {"bar": "missed, with an error in a change of 0.73 J/m² where at most 0.45 was allowed, and 73% of signs right where 80% were needed", "least_change_taken_as_resolved": "0.8 J/m²"}}, "failed": {"a work of adhesion's change between two substrates": "an error in a change of 0.68 J/m², against a bar of 0.45 and 0.60 for predicting no change"}}, "warnings": ["The film is perfectly ordered, and none of its elements is let gather at a face. Its contact angle is only formal."], "work_of_adhesion_J_per_m2": 0.51, "work_to_part_J_per_m2": 0.51, "work_to_part_before_sides_relax_J_per_m2": 1.15, "work_to_part_by_PET_MAD_J_per_m2": 0.32, "given_back_as_sides_relax_J_per_m2": {"film": 0.1, "ceramic": 0.54}, "contact_angle_degrees": 138, "metal_surface_energy_J_per_m2": 2.0, "ceramic_surface_energy_mean_of_both_faces_J_per_m2": 0.6, "first_layer_above_highest_ceramic_atom_angstrom": 2.13, "first_layer_to_nearest_ceramic_atom": {"Al–F": {"least_angstrom": 1.79, "mean_angstrom": 3.1, "film_atoms": 9, "film_atoms_near_the_least": 3, "near_means_within_angstrom": 0.35}, "Al–Ba": {"least_angstrom": 3.45, "mean_angstrom": 3.81, "film_atoms": 9, "film_atoms_near_the_least": 5, "near_means_within_angstrom": 0.35}, "Ni–F": {"least_angstrom": 3.26, "mean_angstrom": 3.4, "film_atoms": 9, "film_atoms_near_the_least": 9, "near_means_within_angstrom": 0.35}, "Ni–Ba": {"least_angstrom": 3.34, "mean_angstrom": 3.98, "film_atoms": 9, "film_atoms_near_the_least": 2, "near_means_within_angstrom": 0.35}}, "in_the_top_angstrom_of_a_cell_of_the_bare_face": "2 F and 1 Ba", "area_angstrom2": 107.4, "film_principal_strains": [0.0166, 0.0166], "angle_as_laid_between_film_shortest_in_plane_bond_and_face_shortest_repeat_degrees": 15.8, "k_mesh": [3, 2, 1], "electron_barrier_with_HSE06_edges_eV": 2.78, "ceramic_HSE06_gap_on_its_mesh_eV": 8.87, "barrier_range_over_the_middle_atoms_eV": 0.9, "barrier_definition": "The bulk's HSE06 conduction edge, lined up on the electrostatic potential at the slab's middle atoms, less the slab's r²SCAN+rVV10 Fermi level. The range is the span of those atoms' line-ups. That span is between single sites of a thin, relaxed slab, and isn't the mean's error. In 173 test designs the innermost atoms alone moved the mean by at most about 0.25 eV.", "bulk_HSE06_and_r2SCAN_edges_seconds_on_16_CPUs": 5, "crystals": ["NiAl is indexed in Pm-3m, with a = 2.857 Å, as DFT relaxed it. It started from the Crystallography Open Database's entry 9008802, which PET-MAD relaxed first."], "structure_relaxed_by_PET_MAD": {"cell_angstrom": [[8.714, 0.0, 0.0], [0.0, 12.323, 0.0], [0.0, 0.0, 26.766]], "elements": ["F", "F", "F", "F", "Ba", "Ba", "Ba", "Ba", "F", "F", "F", "F", "F", "F", "F", "F", "Ba", "Ba", "Ba", "Ba", "F", "F", "F", "F", "F", "F", "F", "F", "Ba", "Ba", "Ba", "Ba", "F", "F", "F", "F", "F", "F", "F", "F", "Ba", "Ba", "Ba", "Ba", "F", "F", "F", "F", "Al", "Al", "Al", "Al", "Al", "Al", "Al", "Al", "Al", "Ni", "Ni", "Ni", "Ni", "Ni", "Ni", "Ni", "Ni", "Ni", "Al", "Al", "Al", "Al", "Al", "Al", "Al", "Al", "Al", "Ni", "Ni", "Ni", "Ni", "Ni", "Ni", "Ni", "Ni", "Ni", "Al", "Al", "Al", "Al", "Al", "Al", "Al", "Al", "Al", "Ni", "Ni", "Ni", "Ni", "Ni", "Ni", "Ni", "Ni", "Ni", "Al", "Al", "Al", "Al", "Al", "Al", "Al", "Al", "Al", "Ni", "Ni", "Ni", "Ni", "Ni", "Ni", "Ni", "Ni", "Ni"], "positions_angstrom": [[2.179, 1.425, 5.513], [2.179, 7.587, 5.513], [6.536, 1.425, 5.513], [6.536, 7.587, 5.513], [8.713, 0.0, 5.547], [8.713, 6.162, 5.547], [4.356, 0.0, 5.547], [4.356, 6.162, 5.547], [2.181, 4.732, 5.5], [2.181, 10.894, 5.5], [6.537, 4.732, 5.5], [6.537, 10.894, 5.5], [0.0, 4.621, 7.596], [0.0, 10.783, 7.596], [4.357, 4.621, 7.596], [4.357, 10.783, 7.596], [2.178, 3.081, 7.596], [2.178, 9.242, 7.596], [6.535, 3.081, 7.596], [6.535, 9.242, 7.596], [0.0, 1.54, 7.596], [0.0, 7.702, 7.596], [4.357, 1.54, 7.596], [4.357, 7.702, 7.596], [2.044, 1.55, 9.894], [2.216, 7.651, 9.745], [6.621, 1.501, 9.918], [6.483, 7.65, 9.744], [0.01, -0.023, 9.713], [-0.022, 6.24, 9.767], [4.34, -0.013, 9.835], [4.34, 6.093, 9.826], [2.005, 4.576, 9.935], [2.096, 10.788, 9.839], [6.652, 4.548, 9.948], [6.659, 10.766, 9.871], [8.153, 4.596, 13.134], [9.751, 11.279, 13.062], [4.266, 4.464, 11.862], [4.417, 10.652, 11.761], [2.187, 3.062, 12.054], [2.333, 9.181, 11.917], [6.301, 2.994, 12.07], [6.428, 9.125, 11.902], [-0.002, 1.813, 13.06], [0.021, 8.154, 11.54], [4.215, 1.574, 11.867], [4.387, 7.692, 11.842], [11.743, 5.888, 15.206], [7.915, 4.57, 14.93], [12.731, 3.155, 15.26], [10.772, 8.622, 15.314], [6.888, 7.281, 15.244], [9.796, 11.361, 14.847], [14.633, 10.026, 15.289], [8.808, 14.099, 14.897], [13.666, 12.755, 15.2], [14.184, 5.197, 15.354], [10.347, 3.808, 15.374], [6.401, 2.498, 15.368], [13.188, 7.968, 15.319], [9.327, 6.623, 15.37], [12.22, 10.676, 15.352], [8.336, 9.31, 15.351], [11.246, 13.452, 15.358], [7.361, 12.056, 15.36], [13.675, 6.586, 17.24], [9.809, 5.215, 17.239], [14.646, 3.85, 17.265], [12.706, 9.315, 17.26], [8.828, 7.955, 17.272], [11.736, 12.059, 17.237], [7.859, 10.69, 17.249], [10.774, 2.464, 17.271], [6.898, 13.427, 17.25], [12.23, 4.533, 17.298], [8.359, 3.155, 17.146], [13.197, 14.105, 17.301], [11.266, 7.257, 17.303], [7.403, 5.868, 17.233], [10.263, 10.043, 17.249], [6.41, 8.628, 17.308], [9.31, 12.74, 17.15], [14.145, 11.383, 17.302], [11.738, 5.895, 19.246], [7.866, 4.526, 19.246], [12.707, 3.157, 19.246], [10.77, 8.634, 19.246], [6.898, 7.265, 19.246], [9.802, 11.372, 19.246], [14.643, 10.003, 19.246], [8.834, 14.111, 19.246], [13.675, 12.742, 19.246], [14.159, 5.211, 19.246], [10.286, 3.842, 19.246], [6.413, 2.472, 19.246], [13.191, 7.949, 19.246], [9.318, 6.58, 19.246], [12.222, 10.688, 19.246], [8.35, 9.318, 19.246], [11.254, 13.426, 19.246], [7.382, 12.057, 19.246], [13.675, 6.58, 21.266], [9.802, 5.211, 21.266], [14.643, 3.842, 21.266], [12.707, 9.318, 21.266], [8.834, 7.949, 21.266], [11.738, 12.057, 21.266], [7.866, 10.688, 21.266], [10.77, 2.472, 21.266], [6.898, 13.426, 21.266], [12.222, 4.526, 21.266], [8.35, 3.157, 21.266], [13.191, 14.111, 21.266], [11.254, 7.265, 21.266], [7.382, 5.895, 21.266], [10.286, 10.003, 21.266], [6.413, 8.634, 21.266], [9.318, 12.742, 21.266], [14.159, 11.372, 21.266]]}, "structure_relaxed_by_DFT": {"cell_angstrom": [[8.714, 0.0, 0.0], [0.0, 12.323, 0.0], [0.0, 0.0, 26.766]], "elements": ["F", "F", "F", "F", "Ba", "Ba", "Ba", "Ba", "F", "F", "F", "F", "F", "F", "F", "F", "Ba", "Ba", "Ba", "Ba", "F", "F", "F", "F", "F", "F", "F", "F", "Ba", "Ba", "Ba", "Ba", "F", "F", "F", "F", "F", "F", "F", "F", "Ba", "Ba", "Ba", "Ba", "F", "F", "F", "F", "Al", "Al", "Al", "Al", "Al", "Al", "Al", "Al", "Al", "Ni", "Ni", "Ni", "Ni", "Ni", "Ni", "Ni", "Ni", "Ni", "Al", "Al", "Al", "Al", "Al", "Al", "Al", "Al", "Al", "Ni", "Ni", "Ni", "Ni", "Ni", "Ni", "Ni", "Ni", "Ni", "Al", "Al", "Al", "Al", "Al", "Al", "Al", "Al", "Al", "Ni", "Ni", "Ni", "Ni", "Ni", "Ni", "Ni", "Ni", "Ni", "Al", "Al", "Al", "Al", "Al", "Al", "Al", "Al", "Al", "Ni", "Ni", "Ni", "Ni", "Ni", "Ni", "Ni", "Ni", "Ni"], "positions_angstrom": [[2.179, 1.425, 5.513], [2.179, 7.587, 5.513], [6.536, 1.425, 5.513], [6.536, 7.587, 5.513], [8.713, 0.0, 5.547], [8.713, 6.162, 5.547], [4.356, 0.0, 5.547], [4.356, 6.162, 5.547], [2.181, 4.732, 5.5], [2.181, 10.894, 5.5], [6.537, 4.732, 5.5], [6.537, 10.894, 5.5], [0.0, 4.621, 7.596], [0.0, 10.783, 7.596], [4.357, 4.621, 7.596], [4.357, 10.783, 7.596], [2.178, 3.081, 7.596], [2.178, 9.242, 7.596], [6.535, 3.081, 7.596], [6.535, 9.242, 7.596], [0.0, 1.54, 7.596], [0.0, 7.702, 7.596], [4.357, 1.54, 7.596], [4.357, 7.702, 7.596], [2.041, 1.55, 9.874], [2.222, 7.642, 9.728], [6.631, 1.503, 9.9], [6.47, 7.642, 9.733], [0.012, -0.03, 9.735], [-0.025, 6.249, 9.773], [4.344, -0.011, 9.825], [4.338, 6.089, 9.817], [1.988, 4.57, 9.923], [2.098, 10.786, 9.82], [6.656, 4.545, 9.928], [6.658, 10.767, 9.864], [8.123, 4.61, 13.11], [9.737, 11.28, 13.056], [4.27, 4.447, 11.796], [4.408, 10.635, 11.692], [2.193, 3.059, 12.051], [2.332, 9.186, 11.918], [6.305, 2.993, 12.064], [6.414, 9.122, 11.917], [0.004, 1.813, 13.042], [0.013, 8.248, 11.424], [4.22, 1.586, 11.813], [4.375, 7.694, 11.796], [11.751, 5.885, 15.195], [7.927, 4.576, 14.916], [12.733, 3.155, 15.253], [10.775, 8.626, 15.309], [6.895, 7.278, 15.236], [9.793, 11.363, 14.844], [14.633, 10.03, 15.284], [8.806, 14.104, 14.885], [13.664, 12.758, 15.181], [14.19, 5.196, 15.35], [10.346, 3.804, 15.371], [6.406, 2.498, 15.367], [13.192, 7.968, 15.329], [9.336, 6.625, 15.363], [12.217, 10.682, 15.352], [8.338, 9.306, 15.35], [11.243, 13.453, 15.351], [7.357, 12.064, 15.352], [13.684, 6.584, 17.229], [9.812, 5.213, 17.223], [14.655, 3.852, 17.251], [12.704, 9.32, 17.25], [8.834, 7.956, 17.259], [11.732, 12.064, 17.223], [7.861, 10.696, 17.231], [10.774, 2.463, 17.258], [6.902, 13.429, 17.236], [12.236, 4.532, 17.287], [8.364, 3.155, 17.143], [13.199, 14.108, 17.291], [11.271, 7.254, 17.287], [7.412, 5.866, 17.219], [10.261, 10.053, 17.235], [6.413, 8.632, 17.292], [9.309, 12.745, 17.138], [14.143, 11.389, 17.289], [11.74, 5.898, 19.228], [7.867, 4.528, 19.228], [12.708, 3.159, 19.228], [10.772, 8.636, 19.228], [6.899, 7.267, 19.228], [9.804, 11.374, 19.228], [14.645, 10.005, 19.228], [8.836, 14.113, 19.228], [13.677, 12.744, 19.228], [14.161, 5.213, 19.228], [10.288, 3.844, 19.228], [6.415, 2.474, 19.228], [13.192, 7.951, 19.228], [9.32, 6.582, 19.228], [12.224, 10.69, 19.228], [8.352, 9.321, 19.228], [11.256, 13.428, 19.228], [7.383, 12.059, 19.228], [13.677, 6.582, 21.248], [9.804, 5.213, 21.248], [14.645, 3.844, 21.248], [12.708, 9.321, 21.248], [8.836, 7.951, 21.248], [11.74, 12.059, 21.248], [7.868, 10.69, 21.248], [10.772, 2.474, 21.248], [6.899, 13.428, 21.248], [12.224, 4.528, 21.248], [8.352, 3.159, 21.248], [13.192, 14.113, 21.248], [11.256, 7.267, 21.248], [7.383, 5.898, 21.248], [10.288, 10.005, 21.248], [6.415, 8.636, 21.248], [9.32, 12.744, 21.248], [14.161, 11.374, 21.248]]}, "notes_on_the_results": {"warnings": ["The ceramic's top, from which the height is taken, is at its highest F, and 1.21 Å above the bare face's. Of the atoms in its outer 1 Å, 3 of 8 F have risen by 1.14 to 1.21 Å, 2 of 4 Ba have risen by 0.21 to 0.22 Å and 4 of 8 F have sunk by 0.11 to 0.48 Å. The rest have kept their heights within 0.1 Å.", "In every placing that PET-MAD tried, some atom left its layer, so this interface is not abrupt."]}, "run_times": ["search of a film's placings with PET-MAD (120 atoms): 70 s on 16 vCPUs (AMD EPYC).", "r²SCAN+rVV10 relaxation of a slab, 5 runs (48 to 120 atoms): 27 to 430 s each on 16 vCPUs (AMD EPYC).", "r²SCAN+rVV10 levels of a slab (120 atoms): 59 s on 16 vCPUs (AMD EPYC)."]}